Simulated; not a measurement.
{"formula": "Sb3O4F", "space_group": "Cc", "property": "Mössbauer parameters", "of": {"nucleus": "121Sb"}, "method": {"name": "r²SCAN+rVV10", "program": "dft", "known_error": "In our tests its isomer shifts missed 16 measured ones by 0.5 mm/s on average, and its quadrupole couplings missed 83 measured ones of various elements, three of them Sb's, by 10% in the median."}, "notes": ["The parameters are for atoms at rest. Velocities are for the γ ray of 37.13 keV. The coupling is eQVzz, for the ground level's tabulated quadrupole moment Q of −543 mb (Stone, IAEA, INDC(NDS)-0833, 2021). A site's number counts its element's sites in the structure's order.", "The isomer shift is against InSb, from the density at the nucleus by a straight line that is fitted to the measured shifts of 16 sites. In our tests that line put InSb itself at +0.47 mm/s, and not at zero. How well it ranks similar crystals hasn't been tested.", "Spin–orbit coupling is left out, which can move the gradients at and beside Sb. In our tests it moved some heavy elements' by next to nothing, and Bi's in Bi₂Se₃ by over half.", "The remaining notes are on the crystal's structure and ground state.", "The gap in r²SCAN+rVV10 is typically 20 to 30% too narrow, by our tests."], "structure": {"cell": {"a": 20.476, "b": 4.852, "c": 5.597, "beta": 102.66}, "sites": [["Sb", "4a", 0, 0.1992, 0], ["Sb", "4a", 0.1517, 0.2501, 0.6806], ["Sb", "4a", 0.3476, 0.2081, 0.7164], ["O", "4a", 0.0593, 0.1232, 0.6554], ["O", "4a", 0.134, 0.413, 0.3501], ["O", "4a", 0.3939, 0.0483, 0.4704], ["O", "4a", 0.4474, 0.4367, 0.7533], ["F", "4a", 0.2833, 0.1128, 0.1009]], "relaxed_in": "r²SCAN+rVV10", "starting_structure": "a calculated one from the Alexandria database"}, "values": {"sites": {"Sb1": {"isomer_shift_mm_per_s": -5.22, "quadrupole_coupling_mm_per_s": 15.68, "Vzz_1e21_V_per_m2": -35.8, "asymmetry": 0.2, "Vzz_axis": "at 44° to its shortest bond (to O)"}, "Sb2": {"isomer_shift_mm_per_s": -2.88, "quadrupole_coupling_mm_per_s": 13.94, "Vzz_1e21_V_per_m2": -31.8, "asymmetry": 0.09, "Vzz_axis": "at 54° to its shortest bond (to O)"}, "Sb3": {"isomer_shift_mm_per_s": -3.76, "quadrupole_coupling_mm_per_s": 17.78, "Vzz_1e21_V_per_m2": -40.6, "asymmetry": 0.39, "Vzz_axis": "at 44° to its shortest bond (to O)"}}, "mean_isomer_shift_mm_per_s": -3.95}, "ground_state": {"method": "r²SCAN+rVV10", "program": "dft", "energy_above_hull_meV_per_atom": 30, "magnetic_order": "none"}, "notes_on_the_results": {"notes": ["By Löwdin's projections, Sb1's valence shell holds 1.74 s and 1.84 p electrons, of which the p orbital along the axis of Vzz holds 0.81 electrons, and the two across it 0.52 each on average; Sb2's valence shell holds 1.68 s and 1.91 p electrons, of which the p orbital along the axis of Vzz holds 0.84 electrons, and the two across it 0.53 each on average; Sb3's valence shell holds 1.70 s and 1.83 p electrons, of which the p orbital along the axis of Vzz holds 0.85 electrons, and the two across it 0.49 each on average. These counts move charge from anions to cations, so they compare only between sites with like neighbours, and to about 0.03 electron. In our tests such counts followed large changes of a gradient, but not always those of about 10%. In a few test crystals an s electron was worth about −19 mm/s of shift, and a p electron +1.", "The remaining notes are on the crystal's structure and ground state.", "Another structure of this formula, one from the Materials Project in space group P2/c, whose strongest bonds, judged by their lengths, form a three-dimensional network, lies 21 meV per atom below the crystal."]}, "run_times": {"this_property": ["r²SCAN+rVV10 single point with electric field gradients (16 atoms, 160 k-points): 17 s on 16 vCPUs (Intel Xeon).", "r²SCAN+rVV10 single point (16 atoms, 160 k-points): 18 s on 16 vCPUs (AMD EPYC).", "Together these used 9.3 vCPU-minutes."]}}